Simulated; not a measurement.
{"film": "amorphous In–Ga–Zn oxide (In:Ga:Zn = 4:1:1)", "defect": "one H in an oxygen vacancy", "method": "Plane-wave PAW DFT in VASP 6.6.1, with the potentials In_d, Ga_d_GW, Zn, O and H, at 450 eV, in a periodic amorphous cell of about 72 metal atoms, made self-consistent at the one k-point (¼, ¼, ¼). Each run begins with a rough one in PBEsol, which in a charged cell gives a BRMIX warning, as it starts from neutral atoms. Every run is a single point at a structure that r²SCAN relaxed in our DFT code, in a cell that a learned potential had quenched. A defect's structure is a minimum from a search about one site. It needn't be the lowest there, nor its charge the stable one. The cell has one defect for about 100 O, and a uniform background cancels any charge. Its O are matched to the perfect film's by the least movement, which also names any vacant site, and a distance from the defect is from the nearest of that site and its H. r²SCAN and LAK are meta-GGAs, and HSE06 is a screened hybrid. A shift is a core electron's binding energy, as XPS sees it, less its element's mean in the perfect cell. An initial-state shift has no hole, and is that of the depth of r²SCAN's 1s level, for the metals too. A shift with the hole comes from the cost in total energy of taking an electron from one atom's O 1s, In 3d, Ga 2p or Zn 2p shell and out of the cell, while the valence electrons relax, without spin, and the atoms and the other core electrons are held. That cost less the 1s level's depth is set against its mean over eight O, or two atoms of that metal, drawn at random from the perfect cell, and the difference is added to the initial-state shift. A defect's cell is aligned with the perfect one on the levels of the half of the atoms that lie furthest from the defect. The atoms described are any hydroxyl's O, the nearest metal to any H on metal and, where electrons are trapped, the nearby metal or pair of metals whose spheres gain most s electrons in r²SCAN. Beside an H, those must also match the metals that hold the electrons in our DFT code. If that leaves no O or no metal, the most changed one is added, which is that within 4 Å whose 1s level the defect moves most, up or down. In, Ga and Zn count as bonded to O within 2.65, 2.35 and 2.5 Å, and to H within 2.45, 2.2 and 2.25, and H to O within 1.3.", "film's_making": "The film is modelled by 7 cubic, periodic and stoichiometric cells of 174 atoms, with no surface and no hydrogen of their own. A learned potential cooled each from a melt, at 10 K/ps from 1,900 to 700 K, at no pressure. 1 more of this film's cells was dropped for beginning to crystallise. r²SCAN relaxed the cells to zero pressure, though a cube keeps a shear stress of about 1 GPa, and aged them: it put a vacancy (neutral, and +2) or a proton at each O, or a hydride beside each metal atom, relaxed, undid that and relaxed again, and kept any form that was over 0.04 eV lower with no O–O or metal–metal bond. A wider search can still find lower ones. A sputtered or ALD film isn't made so, and its structure may differ.", "known_errors": "An initial-state shift can have the wrong sign beside a defect: in our first 450 or so defects, r²SCAN's hole added 0.4 to 1.0 eV at a hydroxyl, and took 0.3 to 1.0 eV from a metal with trapped electrons, 0.2 ± 0.1 from a hydride's metal and 0.1 ± 0.2 from an O beside a vacancy. Beside a charged defect that was alone, with no free carriers, the shifts would be roughly 0.2 eV higher for each positive charge and lower for each negative one, which can be 100% of them, and that isn't added. The few drawn atoms leave the zero of the shifts with a hole unsure by about 0.04 eV, or 8% of a shift of 0.5 eV. In five defects' cells, a cutoff of 600 eV or four k-points moved r²SCAN's shifts by at most 0.01 eV, or 2% of their mean size. Between gases, such shifts were within about 5% of those of PySCF with all electrons, though each metal had only two or three gases. No larger cell was tried, and no second code has repeated a film.", "lab_check": "Against hydroxyls' measured O 1s shifts in eight crystalline hydroxides and oxyhydroxides, r²SCAN's were 14% (0.16 eV) off on average, mostly too small, which passes our bar of 25%. LAK's and HSE06's were 12% off. In amorphous InGaZnO₄, ZnGa₂O₄ and ZnAl₂O₄, seven separations of O 1s from a metal's line, less the same in that metal's own oxide, were 92% (0.23 eV) off in r²SCAN, which misses that bar, though the sources themselves scatter by 0.1 to 0.3 eV. The shifts of metal–metal bonds in GaSe and InSe had the right sign and were 33% too small, but are too few for a test. No shift at a vacancy or a hydride was checked.", "series": "XPS shifts: single H atoms in oxygen vacancies in amorphous In–Ga–Zn oxide (In:Ga:Zn = 4:1:1)", "cell": {"name": "cell 3, site 84", "atoms_with_no_defect": "In48 Ga12 Zn12 O102", "side_Å": 13.18, "film's_density_g/cm³": 6.37}, "charge": "+1", "hydrogen_is": "H on metal", "metals_about_the_vacant_site_in_the_perfect_film": "In3Ga", "atoms_within_4_Å_of_the_defect_or_described_below,_by_their_numbers_in_this_cell,_xyz_in_Å": "the vacant site: 0.12 -0.14 -0.06; H 173: 0.00 0.00 0.00; In 10: -1.25 0.61 1.31; Ga 58: -1.35 -1.01 -1.42; In 16: 0.28 1.82 -1.25; O 105: 0.13 -2.14 -1.60; O 93: 2.07 -1.69 0.75; O 146: -0.94 0.45 -2.41; O 74: -2.60 -0.43 -0.13; In 22: 2.51 0.29 1.01; O 110: 0.83 1.10 2.30; O 152: -1.23 2.47 0.05; O 103: 2.25 1.66 -0.51; Zn 66: 2.00 -2.09 -1.35; O 80: -0.73 -1.12 2.70; In 46: 0.49 -2.55 1.77; O 95: -0.28 -3.88 0.43; Ga 57: -0.85 -3.74 -1.35; O 139: -2.35 -2.61 -1.91", "atoms": [{"line": "O 1s of atom 146", "is": "the most changed O within 4 Å", "neighbours_(and_how_many_O_each_metal_has)": "Ga at 1.81 Å (4 O), In at 2.13 Å (6 O), In at 2.18 Å (4 O)", "from_the_defect_Å": 2.62, "in_the_perfect_film": "Ga at 1.83 Å (5 O), In at 2.09 Å (6 O), In at 2.18 Å (5 O)", "moved_from_there_Å": 0.1, "initial-state_shift_in_r²SCAN_eV": -0.07, "of_which_the_change_from_the_perfect_film_eV": 0.4, "shift_with_the_hole_eV": {"r²SCAN": 0.06, "LAK": 0.08, "HSE06": 0.06}}, {"line": "In 3d of atom 10", "is": "the nearest metal to an H on metal", "neighbours": "O at 2.13, 2.22, 2.25, 2.27 and 2.36 Å; H at 1.91 Å; nearest metal Ga at 3.17 Å", "from_the_defect_Å": 1.91, "in_the_perfect_film": "O at 2.11, 2.14, 2.23, 2.25, 2.30 and 2.34 Å; nearest metal Ga at 3.10 Å", "moved_from_there_Å": 0.03, "initial-state_shift_in_r²SCAN_eV": 0.76, "of_which_the_change_from_the_perfect_film_eV": 0.38, "shift_with_the_hole_eV": {"r²SCAN": 0.49, "LAK": 0.54, "HSE06": 0.52}}], "other_atoms_within_4_Å": {"columns": "the atom (and its neighbours), its distance from the defect in Å, its initial-state shift in r²SCAN, and the change in that from the perfect film, in eV", "rows": ["Ga 58 (4 O, was 5 O) 2.18 0.42 0.43", "In 16 (4 O and 1 H, was 5 O) 2.23 0.33 0.38", "O 105 (Ga2Zn) 2.53 0.22 0.30", "O 93 (In3Zn) 2.62 0.77 0.21", "O 74 (InGaZn2) 2.64 0.56 0.34", "In 22 (5 O, was 6 O) 2.65 0.29 0.10", "O 110 (In3Zn) 2.68 0.58 0.16", "O 152 (In4) 2.75 0.19 0.16", "O 103 (In3) 2.82 0.06 0.23", "Zn 66 (4 O) 3.00 0.29 0.12", "O 80 (In4) 3.01 0.71 0.09", "In 46 (4 O) 3.06 0.49 0.04", "O 95 (InGa2) 3.80 0.35 -0.02", "Ga 57 (5 O) 3.95 0.41 0.16", "O 139 (In2Ga2) 3.96 0.59 0.25"]}, "initial-state_shifts_in_r²SCAN_of_the_cell's_101_O": {"mean_change_from_the_perfect_film_of_the_10_within_4_Å_eV": 0.21, "greatest_eV": {"here": 0.91, "at_the_same_sites_in_the_perfect_film": 0.9}, "number_over_+0.8_eV": {"here": 3, "at_the_same_sites_in_the_perfect_film": 2}}, "rough_addition_to_the_shifts_beside_the_defect_if_it_were_alone,_with_no_background_or_free_carriers,_as_a_point_charge_in_the_film's_calculated_static_permittivity_eV": 0.18, "mean_seconds_for_one_hole_on_16_vCPUs,_with_the_last_two_starting_from_r²SCAN's_orbitals": {"the start in PBEsol": 266, "r²SCAN": 439, "LAK": 510, "HSE06": 2356}, "run_times": ["r²SCAN ground state, with core levels and field gradients, in VASP, 2 runs (174 atoms): 561 to 848 s each on 16 vCPUs (AMD EPYC).", "single points with a core hole in r²SCAN, then LAK, then HSE06, in VASP, 2 runs (174 atoms): 3,160 to 3,981 s each on 16 vCPUs (AMD EPYC, Intel Xeon).", "LAK ground state, with core levels and field gradients, in VASP (174 atoms): 632 s on 16 vCPUs (AMD EPYC).", "HSE06 ground state, with core levels and field gradients, in VASP (174 atoms): 3,009 s on 16 vCPUs (AMD EPYC)."]}